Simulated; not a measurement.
{"formula": "AgCuAl2Te4", "space_group": "I-4", "property": "point defect", "of": {"defect": "Cu on Ag's site"}, "method": {"name": "r²SCAN+rVV10 supercell at one k-point, searched from several starting structures in PBEsol, corrected for its size, and set against HSE06's band edges", "program": "VASP 6.6.1, with our DFT code for the band edges and the permittivity, and pydefect 0.10.1 for the correction", "known_error": "This sort of defect wasn't checked systematically, but donors' levels deeper than 0.1 eV were 0.4 eV from measured ones on average, and anion vacancies' 0.6 eV; formation energies were 0.5 eV off for Schottky and Frenkel pairs, nearly all in halides, and a like calculation of neutral oxygen vacancies was 0.8 eV off."}, "notes": ["Charges from +2 to −2 were calculated, in a supercell of 48 atoms whose images lie 11.5 Å apart. There, at one mean-value k-point, away from Γ, VASP relaxed 13 defect structures with PBEsol, and then, with r²SCAN+rVV10, the best at each charge that the defect held. A relaxation stops, often at its first step in the second functional, once it is predicted to gain under 4 meV more in the first or 8 meV in the second, and that gain is counted. One that runs out of steps may have up to 50 meV left. The size correction (after Kumagai and Oba) uses a static permittivity of 9.7 to 9.9 by axis.", "Where Cu has a partly filled d or f shell, its levels are less sure, since r²SCAN misplaces such a shell.", "An electron that might trap itself beside it wasn't sought. Places off the site weren't searched at a charge of 0, and so small an ion may lie lower at one. Only the nearest neighbours are listed, so longer bonds may be left out.", "The remaining notes are on the crystal's structure and ground state.", "r²SCAN+rVV10 puts Cu's and Ag's filled d levels too high, so such a compound's gap is typically 0.6 to 1.1 eV too narrow, and can close.", "With spin–orbit coupling a gap in r²SCAN+rVV10 is usually too narrow, so it needn't be nearer the real one than the gap without."], "values": {"host_band_gap_eV": 2.12, "stable_charges": [0], "transition_levels": [], "formation_energy_with_fermi_level_at_valence_band_top_eV": {"0": -0.01}, "formation_energy_with_fermi_level_in_mid_gap_eV": -0.01, "growth_for_these_energies": {"favours_the_defect": "most", "chemical_potentials_from_elements_at_0_K_eV": {"Cu": 0.0, "Ag": 0.0}, "in_equilibrium_with": ["the phases into which the crystal would decompose, in its place", "solid CuAlTe₂ from the Materials Project"]}}, "structure": {"cell": {"a": 6.16, "c": 12.05}, "sites": [["Ag", "2a", 0, 0, 0], ["Cu", "2c", 0, 0.5, 0.25], ["Al", "2b", 0, 0, 0.5], ["Al", "2d", 0, 0.5, 0.75], ["Te", "8g", 0.2372, 0.2445, 0.3692]], "relaxed_in": "r²SCAN+rVV10", "starting_structure": "a calculated one from the Open Quantum Materials Database"}, "ground_state": {"method": "r²SCAN+rVV10", "program": "our DFT code", "energy_above_hull_meV_per_atom": 7, "magnetic_order": "none"}, "notes_on_the_results": {"notes": ["Aligned by the mean electrostatic potential, HSE06's valence-band top lies 0.43 eV below r²SCAN+rVV10's, and its conduction-band bottom 0.10 eV above r²SCAN+rVV10's, whose gap is 1.60 eV with the supercell's settings. These values leave out spin–orbit coupling, which narrows the ground state's gap by 0.14 eV. Unless it is said below, a deep level stays put while those edges move, so its depth changes by that edge's shift.", "The defect is neutral at every Fermi level, with no level in the gap.", "At a charge of 0, it has 4 Te at 2.60 Å, where Ag had 4 Te at 2.75 Å.", "These energies put the crystal 7 meV per atom above its competing phases of other formulas, which is within the functional's error, so it is taken as level with them, which narrows the chemical potentials' range or fixes them.", "When neutral it costs about nothing, so it mixes freely with the host."]}, "run_times": {"this_property": ["Our DFT code, r²SCAN single point, 2 runs (8 atoms): 10 s (36 k-points) and 19 s (200 k-points) on 4 vCPUs (AMD EPYC).", "Our DFT code, r²SCAN single point with band energies, 3 runs (8 atoms): from 14 s (36 k-points, bands at 18 k-points) to 20 s (36 k-points, bands at 62 k-points) on 4 vCPUs (AMD EPYC), summing to 48 s.", "Our DFT code, HSE06 single point with band energies (8 atoms, 4×4×4 k-mesh, bands at 2 k-points): 80 s on 16 vCPUs (AMD EPYC).", "Our DFT code, r²SCAN DFPT Γ-point phonons, permittivity and Born charges with their ground state (8 atoms, 75 k-points, 6×6×6 k-mesh for the density and further k-points of its own for the field's response): 62 s on 16 vCPUs (AMD EPYC).", "pydefect, finite-size charge corrections, 12 runs: 2 to 3 s each on 4 vCPUs (AMD EPYC), summing to 26 s.", "Its runs, timed or not, include those on the perfect crystal, and any on an element, but not those behind its hull of competing phases."]}}